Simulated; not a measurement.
{"formula": "Cu(C2SO4F3)2·4H2O", "space_group": "P-1", "property": "effective masses", "method": {"name": "r²SCAN+rVV10 without spin–orbit coupling or phonons, as the bare bands' conductivity masses, averaged over each edge's carriers at 300 K", "program": "The DFT code and BoltzTraP2 26.3.1"}, "notes": ["A carrier's mass is the harmonic mean over directions.", "The distance to the next band is the least at one k-point, among the states within 0.1 eV of the edge.", "A density-of-states mass is that of one band with both spins which would hold as many carriers.", "The moments are held in their order, which a real crystal may have lost at 300 K. Another order, even of nearly the same energy, can halve or double a heavy mass.", "Values are capped at 50 mₑ. A heavier mass is only rough, and the interpolation's noise can make it far too light.", "Coordinates of k are in the reciprocal axes of the conventional cell.", "The remaining notes are on the crystal's structure and ground state.", "r²SCAN binds monovalent Cu in oxides too weakly against divalent Cu and the metal, by about 0.1 eV for each Cu atom in our test against measurement. So it makes Cu₂O unstable against CuO and Cu, though the real one is stable.", "Without a U, the gap in r²SCAN+rVV10 of a compound with moments on an open d shell can be several times too narrow.", "r²SCAN+rVV10 can choose the wrong magnetic order, or give one to a crystal that really has none."], "caution": "Some of these results are doubtful; see the notes after them.", "values": {"electron_mass_mₑ": 23, "electron_masses_by_direction_mₑ": {"at 11° from the normal to the ac plane": 8.7, "at 11° from a": "over 50", "normal to the ab plane": "over 50"}, "electron_density_of_states_mass_mₑ": 8.5, "effective_density_of_conduction_states_at_300_K_per_cm3": 6.3e+20, "conduction_bottom_at": "zone-boundary point k = (0.5, 0.5, 0)", "distance_to_the_next_conduction_band_of_its_spin_eV": 2.09, "distance_to_the_conduction_bottom_of_the_other_spin_eV": 2.14, "hole_mass_mₑ": 37, "hole_masses_by_direction_mₑ": {"along a": 14, "normal to the ac plane": "over 50", "normal to the ab plane": "over 50"}, "hole_density_of_states_mass_mₑ": 9.8, "effective_density_of_valence_states_at_300_K_per_cm3": 7.7e+20, "valence_top_at": "zone-boundary point k = (0, 0.5, 0)", "distance_to_the_next_valence_band_of_its_spin_eV": 0.76, "distance_to_the_valence_top_of_the_other_spin_eV": 0.24}, "structure": {"cell": {"a": 5.295, "b": 5.892, "c": 11.107, "alpha": 88.83, "beta": 84.39, "gamma": 88.04}, "sites": [["Cu", "1a", 0, 0, 0], ["H", "2i", 0.223, 0.2435, 0.1716], ["H", "2i", 0.3039, 0.0144, 0.2325], ["H", "2i", 0.2771, 0.6708, 1.0032], ["H", "2i", 0.4212, 0.8415, 0.9052], ["C", "2i", 0.0612, 0.3789, 0.8375], ["C", "2i", 0.2077, 0.4524, 0.7163], ["S", "2i", 0.2018, 0.2072, 0.6132], ["O", "2i", 0.0566, 0.8494, 0.3903], ["O", "2i", 0.149, 0.5298, 0.1342], ["O", "2i", 0.1744, 0.2181, 0.8889], ["O", "2i", 0.2548, 0.7767, 0.9351], ["O", "2i", 0.2908, 0.0891, 0.1548], ["O", "2i", 0.396, 0.0438, 0.6346], ["F", "2i", 0.0954, 0.631, 0.6648], ["F", "2i", 0.287, 0.3352, 0.4918], ["F", "2i", 0.451, 0.4949, 0.7257]], "relaxed_in": "r²SCAN+rVV10", "starting_structure": "a measured one from the Crystallography Open Database"}, "ground_state": {"method": "r²SCAN+rVV10", "program": "dft", "energy_above_hull_meV_per_atom": 184, "magnetic_order": "ferromagnetic", "kind_of_order_is_decided_in_this_method": false}, "notes_on_the_results": {"notes": ["Electrons, whose edge lies at the zone-boundary point k = (0.5, 0.5, 0): 8.71 mₑ at 11° from the normal to the ac plane, 61 at 11° from a and 28000 normal to the ab plane, with a harmonic mean of 22.9. Their density-of-states mass, that of one band with both spins which would hold as many carriers as all their valleys do, is 8.54 mₑ. At the edge's own wavevector, the next band of its spin lies 2.26 eV higher. Among the states within 0.1 eV of the edge, that vertical distance falls to about 2.09 eV. The other spin's edge lies about 2.14 eV higher.", "Holes, whose edge lies at the zone-boundary point k = (0, 0.5, 0): 14.4 mₑ along a, 81 normal to the ac plane and 12000 normal to the ab plane, with a harmonic mean of 36.7. Their density-of-states mass, that of one band with both spins which would hold as many carriers as all their valleys do, is 9.81 mₑ. At the edge's own wavevector, the next band of its spin lies 0.87 eV lower. Among the states within 0.1 eV of the edge, that vertical distance falls to about 0.76 eV. The other spin's edge lies about 0.24 eV lower.", "HSE06 puts the valence top at zone-boundary point k = (0.5, 0, 0), so the holes' masses may differ from these.", "The gap of these bands, 1.88 eV, is well under HSE06's, 4.63, but HSE06 can overstate the gaps of such compounds, so either may be the nearer.", "The remaining notes are on the crystal's structure and ground state.", "Its volume ends 10% smaller and its cell's b ends 6% shorter than in the measured structure from which it began. The calculation leaves out thermal and zero-point expansion.", "The magnetic order is undecided, since the lowest states are too close to rank with confidence.", "The gap depends on the order: in r²SCAN+rVV10 and on the same k-points, another state, with opposed spins and no net moment, has a gap that is 0.06 eV wider."], "on_the_method": {"known_error": "We have no test on magnets or on crystals of molecules or on bands as narrow as its electrons' and holes', whose masses depend strongly on the functional, and whose real carriers often hop as small polarons."}}, "run_times": {"this_property": ["r²SCAN+rVV10 single point with band energies, 4 runs (33 atoms, 128 k-points, spin-polarised): from 65 s (bands at 82 k-points) to 3.0 min (bands at 320 k-points) on 16 vCPUs (Intel Xeon), summing to 8.5 min.", "BoltzTraP2, band interpolation and Boltzmann transport (33 atoms, 3 bands, 169 irreducible k-points): 2 s on 4 vCPUs (AMD EPYC).", "Together these used 2.3 vCPU-hours."]}}